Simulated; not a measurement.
{"formula": "Ba4CePd3O12", "space_group": "C2/m", "property": "relaxed structure and formation energy", "method": {"name": "r²SCAN", "program": "dft", "known_error": "On oxides and halides in our tests, it missed measured formation enthalpies by 0.07 eV per atom and volumes by 1% on average. Its competing phases and elements may have used any of our builds. Put on one zero, their energies agreed within 0.13 meV per atom in nine of ten, but about one magnetic run in fifty ended in another state."}, "notes": ["A learned potential took the relaxation's first steps, and DFT finished it. No distortion of lower symmetry was looked for, except any that an order of spins or orbitals brings, so the crystal may be unstable against one.", "The hull is built from a list of measured and predicted phases of these elements, in the same method. Most of those were relaxed by a learned potential and then loosely by DFT, which in a few left the potential's cell as it was.", "In our tests the cohesive energies of 22 transition metals missed by 0.4 eV per atom on average, and a compound carries its elements' errors in proportion.", "A label such as Ba1 counts that element's sites, in the structure's order.", "The formation energy is relative to bcc Ba, fcc Ce, fcc Pd (ferromagnetic in r²SCAN, unlike the real metal; the moments lower that metal by about 10 meV per Pd atom) and O₂ molecules.", "Our list of phases has no other structure of this formula, so none was compared.", "In our tests on compounds of Rh, Ir, Pd, Pt or Au with oxygen or a halogen, the gap in r²SCAN was typically 30 to 50% narrower than HSE06's, which may itself be too wide."], "values": {"formation_energy_eV_per_atom": -2.127, "energy_above_hull_meV_per_atom": 0, "cohesive_energy_eV_per_atom": 5.05, "band_gap_eV": 2.02, "gap_is_direct": false, "least_direct_gap_eV": 2.09, "density_g_per_cm3": 6.68, "volume_Å3_per_atom": 14.92, "magnetic_order": "none", "dimensions_of_bonding": 3, "is_polar": false, "nearest_neighbours_Å": {"Pd–O": 1.97, "Ce–O": 2.19, "Ba–O": 2.77}, "neighbours": {"Ba1": "11 O at 2.77 to 3.25 Å [1 more O at 3.59 Å]", "Ba2": "12 O at 2.77 to 3.37 Å [BaO₁₂ cuboctahedron]", "Ce": "6 O (4 at 2.19 and 2 at 2.20 Å) [CeO₆ octahedron]", "Pd1 and Pd2": "6 O at 1.97 to 2.04 Å [PdO₆ octahedron, angles 81 to 98°]", "O1": "1 Pd at 1.98 Å, 1 Ce at 2.20 Å and 3 Ba (1 at 2.86 and 2 at 2.98 Å)", "O2 and O4": "2 Pd at 2.01 to 2.04 Å (82° apart) and 4 Ba at 2.77 to 3.25 Å", "O3": "1 Pd at 1.97 Å, 1 Ce at 2.19 Å and 4 Ba at 2.80 to 3.37 Å"}, "shortest_distances_of_other_pairs_Å": {"Pd–Pd": 2.66, "Ba–Pd": 3.48, "Ba–Ce": 3.69, "Ba–Ba": 3.95}, "lowest_mixture_of_other_formulas": [{"formula": "BaPdO3", "space_group": "P6_3cm", "share_of_atoms": 0.5, "formation_energy_eV_per_atom": -1.664, "structure_is_by_analogy": true}, {"formula": "Ba2CePdO6", "space_group": "Fm-3m", "share_of_atoms": 0.5, "formation_energy_eV_per_atom": -2.579, "structure_is_from": "Alexandria"}], "energy_above_that_mixture_meV_per_atom": -5}, "structure": {"cell": {"a": 10.16, "b": 5.864, "c": 10.807, "beta": 112.06}, "sites": [["Ba", "4i", 0.1311, 0, 0.3847], ["Ba", "4i", 0.2737, 0, 0.8527], ["Ce", "2a", 0, 0, 0], ["Pd", "2d", 0, 0.5, 0.5], ["Pd", "4i", 0.428, 0, 0.237], ["O", "4i", 0.2325, 0, 0.0999], ["O", "4i", 0.3786, 0, 0.6103], ["O", "8j", 0.0137, 0.2577, 0.8588], ["O", "8j", 0.1154, 0.2745, 0.6399]], "relaxed_in": "r²SCAN", "before_relaxation": {"source": "a guess, made by putting other elements into another crystal's structure, and relaxing or resizing it with learned potentials", "space_group": "C2/m", "cell": {"a": 10.155, "b": 5.865, "c": 10.829, "beta": 112.34}, "sites": [["Ba", "4i", 0.1324, 0, 0.3836], ["Ba", "4i", 0.2733, 0, 0.8542], ["Ce", "2a", 0, 0, 0], ["Pd", "2d", 0, 0.5, 0.5], ["Pd", "4i", 0.4289, 0, 0.237], ["O", "4i", 0.2329, 0, 0.0997], ["O", "4i", 0.3778, 0, 0.6093], ["O", "8j", 0.0134, 0.2584, 0.8592], ["O", "8j", 0.1148, 0.2748, 0.6406]]}}, "notes_on_the_results": {"notes": ["Through its 11 O, Ba1 shares faces with 7 Ba and 5 Pd, edges with 1 Ce and 1 Pd, and corners with 8 Ba and 3 Pd. Through its 12 O, Ba2 shares faces with 7 Ba, 3 Ce and 4 Pd, and corners with 8 Ba and 3 Pd. Through its 6 O, Ce shares faces with 6 Ba, edges with 2 Ba, and corners with 6 Pd. Through its 6 O, Pd1 shares faces with 6 Ba and 2 Pd, and corners with 6 Ba. Through its 6 O, Pd2 shares faces with 6 Ba and 1 Pd, an edge with 1 Ba, and corners with 3 Ba and 3 Ce.", "The relaxed crystal is itself among the listed phases, one built by analogy with a form of Ba₄NdIr₃O₁₂.", "No moments survive from a start with parallel spins.", "The band gap is indirect, from the zone-boundary point k = (0.5, 0.5, −0.5) to a point near k = (0.83, 0.33, −0.22). The least direct gap lies at a point near k = (0.55, 0.44, −0.49). Here k is in the reciprocal axes of the conventional cell."]}, "run_times": {"relaxation_and_ground_state": ["The learned potential PET-MAD, first guess at the structure, which DFT may not use (20 atoms): 12 s on 4 vCPUs (Intel Xeon).", "r²SCAN single point (20 atoms, 32 k-points, spin-polarised): 27 s on 4 vCPUs (Intel Xeon).", "r²SCAN single point (20 atoms, 147 k-points): 23 s on 16 vCPUs (Intel Xeon).", "r²SCAN relaxation (20 atoms, 32 k-points, 6 steps): 11 s on 16 vCPUs (AMD EPYC).", "r²SCAN single point with band energies, 3 runs (20 atoms, 32 k-points): from 8 s (bands at 30 k-points) to 13 s (bands at 79 k-points) on 16 vCPUs (AMD EPYC), summing to 30 s.", "Together these used 20 vCPU-minutes."]}}